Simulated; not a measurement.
{"formula": "Ca2Ge", "space_group": "Pnma", "property": "doping limits", "method": {"name": "r²SCAN supercells of the charged native defects, at one k-point, corrected for their size, and set against HSE06's band edges", "program": "VASP 6.6.1, with our DFT code for the band edges and the permittivity, and pydefect 0.10.1 for the correction", "known_error": "Where two crystals' limits differed by 0.75 eV or more, the one with the lower value had reached the higher measured carrier density in 26 of 26 p-type pairs, mostly against three oxides, and 36 of 47 n-type ones, and in wide gaps the limits can be too hopeful by 0.7 eV or more."}, "notes": ["The limits are from vacancies of Ca and Ge; interstitial Ca and Ge; the antisites Ge on Ca and Ca on Ge. Net charges are in brackets, with any spin. With its electrons paired, each is taken at its usual charges, or, if it has none, at growing charges of both signs, up to one that is too great for it, and beyond 4 only as far as its ions' full charges lead. Unpaired electrons are tried where one of those states has a level for them. A listed state needn't be the defect's stable one anywhere in the gap, and at a high charge may include carriers that the host traps beside it. The supercell has 48 atoms, and its images lie 11.8 Å apart. There, at one mean-value k-point, away from Γ, VASP relaxed 84 defect structures with PBEsol, and then, with r²SCAN, each defect's best at each charge that it held. A relaxation stops, often at its first step in the second functional, once it is predicted to gain under 4 meV more in the first or 8 meV in the second, and that gain is counted. One that runs out of steps may have up to 50 meV left. The size correction (after Kumagai and Oba) uses a static permittivity of 23 to 27 by axis.", "A limit is the Fermi level at which the first of these native defects costs nothing, and says nothing of whether a dopant dissolves or is shallow."], "caution": "Some of these results are doubtful; see the notes after them.", "values": {"host_band_gap_eV": 0.74, "p_type_limit_above_valence_band_eV": -0.69, "n_type_limit_below_conduction_band_eV": -0.51, "growth_for_these_limits": "the best for each doping"}, "structure": {"cell": {"a": 7.654, "b": 4.832, "c": 9.015}, "sites": [["Ca", "4c", 0.0188, 0.25, 0.1768], ["Ca", "4c", 0.1531, 0.25, 0.5757], ["Ge", "4c", 0.2536, 0.25, 0.8966]], "relaxed_in": "r²SCAN", "starting_structure": "a calculated one from the Materials Project"}, "ground_state": {"method": "r²SCAN", "program": "our DFT code", "energy_above_hull_meV_per_atom": 0, "magnetic_order": "none"}, "notes_on_the_results": {"notes": ["Aligned by the mean electrostatic potential, HSE06's valence-band top lies 0.06 eV below r²SCAN's, and its conduction-band bottom 0.08 eV above r²SCAN's, whose gap is 0.60 eV with the supercell's settings. The chemical potentials are bounded by the crystal's competing phases, calculated in our DFT code with r²SCAN at 0 K. Any lower form of its own formula is ignored.", "p-type limit: −0.69 eV, counted from the valence-band top into the gap, and so inside the band. Only with the Fermi level there would the Ge vacancy (2+) cost nothing. This is in the growth that favours p-type doping most, with chemical potentials, counted from the elements at 0 K, of −0.67 eV for Ca and −0.83 eV for Ge, in equilibrium with solid Ca₅Ge₃ from the Materials Project.", "In that growth, with the Fermi level at the valence-band top, the formation energies, in the order in which the donors would pin it, are 1.37 eV for the Ge vacancy (2+), 1.51 eV for Ge on Ca (2+), 3.47 eV for interstitial Ge (4+), 1.80 eV for interstitial Ge (2+), 3.89 eV for Ca on Ge (4+), 3.09 eV for interstitial Ge (3+, spin 1/2), 2.31 eV for interstitial Ca (2+), 3.61 eV for Ca on Ge (3+, spin 1/2), 1.41 eV for Ge on Ca (+, spin 1/2), 1.69 eV for the Ge vacancy (+, spin 1/2), 1.76 eV for interstitial Ge (+, spin 1/2), 3.71 eV for Ca on Ge (2+, spin 1) and 4.22 eV for Ca on Ge (+, spin 1/2). Where a defect costs more at a greater charge, by these energies it never takes that charge with the Fermi level in the gap. Around the Ge vacancy (2+), its 9 nearest Ca (at first 2.99 to 3.58 Å away) move by up to 0.2 Å outwards and 0.1 Å inwards.", "n-type limit: −0.51 eV, counted from the conduction-band bottom into the gap, and so inside the band. Only with the Fermi level there would the Ca vacancy (2−) cost nothing. This is in the growth that favours n-type doping most, with chemical potentials, counted from the elements at 0 K, of 0.00 eV for Ca and −2.17 eV for Ge, in equilibrium with elemental Ca.", "In that growth, with the Fermi level at the conduction-band bottom, the formation energies, in the order in which the acceptors would pin it, are 1.03 eV for the Ca vacancy (2−), 3.82 eV for Ge on Ca (4−), 2.23 eV for the Ge vacancy (2−), 3.82 eV for Ge on Ca (3−, spin 1/2), 2.67 eV for interstitial Ge (2−), 3.46 eV for Ge on Ca (2−), 2.87 eV for interstitial Ge (−, spin 1/2) and 3.55 eV for Ge on Ca (−, spin 1/2). Where a defect costs more at a greater charge, by these energies it never takes that charge with the Fermi level in the gap. Around the Ca vacancy (2−), its 5 nearest Ge (at first 3.10 to 3.58 Å away) move about 0.25 Å outwards, and its 6 nearest Ca (at first 3.54 to 3.74 Å away) move by up to 0.4 Å inwards.", "The Ge vacancy (4+), the Ge vacancy (3+), Ge on Ca (4+), Ge on Ca (3+), Ca on Ge (6+) and Ca on Ge (5+) are left out, since each doesn't hold that charge here, and takes electrons from the valence band or from distant atoms. The Ge vacancy (4−), the Ge vacancy (−), the Ge vacancy (3−), interstitial Ge (4−), interstitial Ge (3−), Ge on Ca (6−), Ge on Ca (5−), Ca on Ge (2−) and Ca on Ge (−) are left out, since each doesn't hold that charge here, and gives electrons to the conduction band or to distant atoms. Whether a defect holds a charge was tested only in PBEsol or r²SCAN, so a state that is left out might be held with the Fermi level between r²SCAN's band edge and HSE06's. Both limits lie beyond r²SCAN's own band edges, so such a state could pin the Fermi level sooner. A hole or an electron in a wide orbital that is made of a band's own states is taken to move with that band's edge from r²SCAN to HSE06. The formation energies above include that change, which is 0.12 eV for interstitial Ge (4+), 0.12 eV for interstitial Ge (3+, spin 1/2), 0.12 eV for Ge on Ca (2+), 0.32 eV for the Ge vacancy (2−) and 0.08 eV for Ge on Ca (3−, spin 1/2).", "Another form of this crystal is 1 meV per atom lower, so this one may be unstable to a distortion that this supercell can't hold.", "The remaining notes are on the crystal's structure and ground state.", "At its size, the gap in r²SCAN is typically 20 to 40% too narrow, by our tests, and can be under half the real one."]}, "run_times": {"this_property": ["Our DFT code, r²SCAN single point (12 atoms, 45 k-points): 9 s on 4 vCPUs (AMD EPYC).", "Our DFT code, HSE06 single point with band energies (12 atoms, 54 k-points, bands at 3 k-points): 2.9 min on 16 vCPUs (AMD EPYC).", "Our DFT code, r²SCAN single point with band energies (12 atoms, 72 k-points, bands at 4 k-points): 10 s on 4 vCPUs (AMD EPYC).", "Our DFT code, r²SCAN DFPT Γ-point phonons, permittivity and Born charges with their ground state (12 atoms, 120 k-points, further k-points of its own for the field's response): 1.8 min on 16 vCPUs (AMD EPYC).", "pydefect, finite-size charge corrections, 107 runs: 1 to 3 s each on 4 vCPUs, summing to 3.5 min.", "Its runs, timed or not, include those on the perfect crystal, and any on an element, but not those behind its hull of competing phases."]}}